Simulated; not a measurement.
{"material": "amorphous Y₀.₆Ti₀.₄O₁.₇ on monolayer MoS₂", "family": "amorphous insulators on monolayer channels", "design": {"channel": "MoS2", "host": "Y", "guest": "Ti", "share": 0.4, "nitrogen": 0}, "what": "one periodic stack of amorphous Y₀.₆Ti₀.₄O₁.₇ and monolayer MoS₂, with two interfaces", "formula": "Mo12Ti16Y24H8O72S24", "method": "A stack is periodic, with one perfect trigonal prismatic sheet of 12 formula units between the two faces of a film of the insulator. The film was melted and quenched alone by the learned potential PET-MAD, with every mass set to 25 u, and four hydrogens on each face, which extra anions balance (two H₂O in an oxide). Restraints kept it within 21 Å, the anions apart, and each hydrogen on an anion near its face. That potential, with D3's dispersion, laid the sheet on the film and set the stack's height. Then r²SCAN+rVV10 relaxed its atoms for up to about eight steps at Γ, and r²SCAN at one other k-point lined up the sheet and the film's middle by the potentials at their atoms. The insulator's edges are medians over 6 cells of the glass alone, which PET-MAD quenched and r²SCAN relaxed. They are from PBE0 with 1/ε∞ of exact exchange, in one snapshot of PET-MAD's zero-point and 300 K vibrations. The sheet is cut from the 2H crystal, as r²SCAN+rVV10 relaxes that. Its edges are the free sheet's in HSE06, each moved as spin–orbit coupling moves r²SCAN's. The code is our DFT code, but for the crystal, the spin–orbit shifts and the glass's ε∞, which are VASP's.", "check_against_measurements": {"summary": "This method failed its check, against 20 barriers for holes by photoemission on MoS₂ and WS₂ of one or more layers. A change of insulator was 1.31 eV off (root mean square), where 0.5 was allowed and predicting no change gives 1.28. The values were 1.0 eV off, and the worst, one each of TiO₂ and ZnO, 2.5 eV. Three changes of channel on silica were 0.95 eV off, against 0.57. Six conduction edges by internal photoemission were from 0.4 eV too low to 1.4 eV too high. These figures are from before hydrogen was tethered to the anions in the melt. The channel's gap, which the barrier for electrons subtracts, is unchecked, as are the density, the permittivity and the bonds.", "properties": {}}, "caveats": ["The barriers rest on the dipoles of the film's faces, which the potential and the assumed amount of hydrogen set, and the standard errors leave that out. The potential feels no long-range field, and nothing keeps a film unpolarised. So a stack's barriers are for the film's middle, between faces whose own can differ by 2 eV. An insulator that is grown on a sheet may meet it quite differently, and its screening of the sheet's gap isn't included.", "A stack has a gap if r²SCAN gives it over 0.3 eV at its one k-point. The others are averaged in, and the mean is unsound if they are the majority.", "By our own rule, a cell is partly crystallised if its cations' strongest Bragg peak is over half a perfect crystal's. Glassy ones have 0.15 to 0.4 of it, and some lie between.", "The hybrid's gaps of these glasses can miss those of real films by about 2 eV either way. Silica's is 9.9 eV against a measured 8.9 (Afanas'ev and Stesmans, 2000).", "The quick quench leaves defects in some films, such as molecules of water, or silicon with under four anions."], "this_stack": {"electron_barrier_ev": 2.959, "hole_barrier_ev": 0.423, "r2scan_gap_at_one_k_point_ev": 1.637}, "mean_of_all_stacks": {"electron_barrier_ev": 2.565, "hole_barrier_ev": 0.818, "percent_with_a_gap": 100.0}, "partly_crystallised": false, "strongest_bragg_peak_of_the_cations": 0.262, "closest_pair_across_without_hydrogen": {"atoms": "S–O", "angstrom": 2.62}, "hydrogens_on_no_anion": 0, "oxygens_with_two_or_more_hydrogens": 1, "quench_ps": 14.1, "structure_from_learned_potential": {"lattice_angstrom": [[11.0, 0.0, 0.0], [-5.5, 9.526, 0.0], [0.0, 0.0, 23.615]], "sites_fractional": [["Mo", 0.1483, 0.6481, 0.0495], ["S", 0.8147, 0.3177, 0.9838], ["S", 0.8142, 0.3147, 0.1148], ["Mo", 0.3137, 0.9815, 0.0489], ["S", 0.9825, 0.6472, 0.9847], ["S", 0.9817, 0.6502, 0.1152], ["Mo", 0.1466, 0.1485, 0.0483], ["S", 0.8144, 0.8165, 0.983], ["S", 0.8151, 0.816, 0.113], ["Mo", 0.3115, 0.481, 0.0477], ["S", 0.9812, 0.1504, 0.9823], ["S", 0.9811, 0.1499, 0.1141], ["Mo", 0.4801, 0.8145, 0.0487], ["S", 0.1464, 0.4826, 0.9827], ["S", 0.1476, 0.482, 0.1148], ["Mo", 0.4794, 0.3142, 0.0499], ["S", 0.1478, 0.9819, 0.9825], ["S", 0.1461, 0.9813, 0.1142], ["Mo", 0.6454, 0.6475, 0.0484], ["S", 0.3143, 0.3149, 0.9829], ["S", 0.3123, 0.3162, 0.1145], ["Mo", 0.8156, 0.9844, 0.0484], ["S", 0.4797, 0.6482, 0.9822], ["S", 0.4769, 0.6454, 0.1131], ["Mo", 0.6474, 0.1495, 0.0489], ["S", 0.3136, 0.8148, 0.9832], ["S", 0.315, 0.8159, 0.1149], ["Mo", 0.8139, 0.4819, 0.0502], ["S", 0.4804, 0.1488, 0.9834], ["S", 0.4801, 0.1478, 0.1151], ["Mo", 0.9824, 0.8156, 0.0483], ["S", 0.6457, 0.4792, 0.9846], ["S", 0.6461, 0.4835, 0.1157], ["Mo", 0.9818, 0.3166, 0.0487], ["S", 0.6476, 0.9827, 0.983], ["S", 0.6482, 0.9829, 0.114], ["O", 0.2884, 0.1021, 0.7725], ["O", 0.0802, 0.9061, 0.5859], ["Ti", 0.9696, 0.7507, 0.7551], ["O", 0.2556, 0.1678, 0.3399], ["Y", 0.0036, 0.4651, 0.4321], ["Y", 0.8483, 0.7653, 0.621], ["Y", 0.8313, 0.8335, 0.8518], ["O", 0.8033, 0.3841, 0.4797], ["O", 0.3106, 0.1459, 0.4499], ["O", 0.0572, 0.1181, 0.6626], ["O", 0.5839, 0.1073, 0.457], ["O", 0.4959, 0.8668, 0.3947], ["Ti", 0.3955, 0.2835, 0.7891], ["Y", 0.7835, 0.1185, 0.4978], ["O", 0.2562, 0.1712, 0.5816], ["Ti", 0.6428, 0.7838, 0.5159], ["O", 0.0718, 0.5328, 0.5253], ["O", 0.9755, 0.9841, 0.3796], ["O", 0.3817, 0.0369, 0.5431], ["Y", 0.3729, 0.9003, 0.4649], ["O", 0.9423, 0.2113, 0.7368], ["Ti", 0.4473, 0.9189, 0.3317], ["O", 0.261, 0.7521, 0.6502], ["O", 0.8951, 0.0618, 0.8324], ["O", 0.8008, 0.6161, 0.8798], ["O", 0.3126, 0.7385, 0.3087], ["O", 0.238, 0.6521, 0.4279], ["Y", 0.4753, 0.7952, 0.62], ["Ti", 0.6163, 0.282, 0.4794], ["Ti", 0.2391, 0.687, 0.722], ["O", 0.765, 0.9262, 0.4607], ["Y", 0.023, 0.9664, 0.2938], ["O", 0.5558, 0.0285, 0.6505], ["O", 0.3342, 0.0481, 0.6614], ["O", 0.2315, 0.2975, 0.78], ["O", 0.7735, 0.8097, 0.2941], ["Y", 0.9279, 0.8414, 0.4549], ["O", 0.4848, 0.3298, 0.8618], ["O", 0.7431, 0.6813, 0.4089], ["Ti", 0.4987, 0.1273, 0.6023], ["O", 0.6391, 0.9275, 0.5529], ["O", 0.3226, 0.8317, 0.7667], ["O", 0.5069, 0.1214, 0.3178], ["Ti", 0.2111, 0.0504, 0.5155], ["O", 0.9208, 0.0453, 0.2376], ["Ti", 0.3859, 0.1397, 0.3734], ["O", 0.6108, 0.7333, 0.8273], ["O", 0.5344, 0.2978, 0.6303], ["Y", 0.0534, 0.0743, 0.759], ["Y", 0.1284, 0.2001, 0.4176], ["Y", 0.59, 0.6117, 0.2634], ["O", 0.0708, 0.7964, 0.266], ["Y", 0.6768, 0.8313, 0.3783], ["O", 0.9109, 0.6031, 0.6097], ["O", 0.6687, 0.0536, 0.7565], ["O", 0.651, 0.5881, 0.6536], ["O", 0.313, 0.9484, 0.3788], ["Ti", 0.3101, 0.593, 0.3697], ["O", 0.4883, 0.6147, 0.3417], ["O", 0.819, 0.3333, 0.6747], ["Y", 0.8881, 0.4039, 0.5806], ["O", 0.035, 0.6154, 0.7297], ["O", 0.6647, 0.2188, 0.5584], ["Y", 0.0627, 0.5914, 0.2941], ["O", 0.7904, 0.7563, 0.5338], ["O", 0.5179, 0.6831, 0.4587], ["Ti", 0.9784, 0.4095, 0.7245], ["O", 0.5414, 0.3941, 0.5065], ["O", 0.8451, 0.8466, 0.759], ["O", 0.8738, 0.3648, 0.7914], ["Y", 0.2995, 0.5679, 0.5049], ["Y", 0.7827, 0.0873, 0.6643], ["O", 0.5656, 0.3155, 0.3992], ["Y", 0.705, 0.3444, 0.3185], ["O", 0.289, 0.3696, 0.6606], ["O", 0.6217, 0.4464, 0.276], ["Ti", 0.1089, 0.2914, 0.6123], ["O", 0.0462, 0.8818, 0.6966], ["O", 0.6255, 0.7805, 0.2036], ["O", 0.4782, 0.4673, 0.7506], ["O", 0.4082, 0.6556, 0.7061], ["Y", 0.6294, 0.7028, 0.7312], ["O", 0.9096, 0.5087, 0.3588], ["O", 0.7871, 0.5843, 0.7633], ["Y", 0.4505, 0.0432, 0.7369], ["Ti", 0.8132, 0.159, 0.8011], ["O", 0.7082, 0.1989, 0.8616], ["Ti", 0.7367, 0.9269, 0.247], ["O", 0.0588, 0.0602, 0.4927], ["O", 0.1702, 0.4944, 0.7517], ["O", 0.6304, 0.9548, 0.3005], ["O", 0.0738, 0.4196, 0.6457], ["O", 0.9654, 0.2536, 0.4404], ["O", 0.5649, 0.2814, 0.7631], ["O", 0.7032, 0.8631, 0.6601], ["O", 0.3004, 0.4407, 0.4224], ["O", 0.4932, 0.6377, 0.5665], ["O", 0.0316, 0.8476, 0.8183], ["O", 0.9163, 0.2002, 0.5822], ["Ti", 0.3093, 0.4536, 0.7264], ["O", 0.3414, 0.7678, 0.5403], ["Y", 0.7202, 0.4117, 0.8334], ["O", 0.2217, 0.1201, 0.2339], ["Y", 0.1363, 0.7347, 0.5723], ["O", 0.8855, 0.4094, 0.252], ["Y", 0.4503, 0.42, 0.5889], ["Ti", 0.1714, 0.038, 0.6397], ["O", 0.1467, 0.4706, 0.3399], ["O", 0.1424, 0.8595, 0.4868], ["O", 0.2266, 0.3782, 0.5544], ["Y", 0.5363, 0.5011, 0.4219], ["Y", 0.69, 0.4336, 0.6917], ["H", 0.2057, 0.1783, 0.208], ["H", 0.2735, 0.1777, 0.2671], ["H", 0.8703, 0.3792, 0.2131], ["H", 0.1412, 0.8407, 0.2369], ["H", 0.6466, 0.1273, 0.8877], ["H", 0.4425, 0.3411, 0.8957], ["H", 0.5259, 0.6895, 0.8491], ["H", 0.8744, 0.6338, 0.9065]]}, "structure_after_r2scan": {"lattice_angstrom": [[11.0, 0.0, 0.0], [-5.5, 9.526, 0.0], [0.0, 0.0, 23.615]], "sites_fractional": [["Mo", 0.1501, 0.6417, 0.0495], ["S", 0.8162, 0.3103, 0.9835], ["S", 0.8162, 0.3079, 0.1152], ["Mo", 0.3159, 0.9745, 0.0491], ["S", 0.9838, 0.6401, 0.9839], ["S", 0.9834, 0.6431, 0.1156], ["Mo", 0.148, 0.1403, 0.0484], ["S", 0.8155, 0.8095, 0.9826], ["S", 0.8163, 0.808, 0.1141], ["Mo", 0.3147, 0.4744, 0.0476], ["S", 0.9825, 0.1422, 0.9822], ["S", 0.9832, 0.1423, 0.1147], ["Mo", 0.4828, 0.8079, 0.0492], ["S", 0.1482, 0.4755, 0.9822], ["S", 0.1498, 0.4744, 0.1151], ["Mo", 0.4823, 0.3076, 0.05], ["S", 0.1499, 0.9746, 0.9821], ["S", 0.1476, 0.9733, 0.1145], ["Mo", 0.648, 0.6408, 0.0485], ["S", 0.3161, 0.3071, 0.9828], ["S", 0.3143, 0.3084, 0.1147], ["Mo", 0.8165, 0.9763, 0.0489], ["S", 0.4821, 0.6418, 0.9819], ["S", 0.4797, 0.6383, 0.1138], ["Mo", 0.6492, 0.142, 0.049], ["S", 0.3162, 0.8081, 0.983], ["S", 0.3167, 0.8084, 0.1157], ["Mo", 0.8156, 0.4756, 0.05], ["S", 0.4824, 0.1416, 0.9832], ["S", 0.4823, 0.1407, 0.1157], ["Mo", 0.983, 0.8082, 0.0481], ["S", 0.6479, 0.4725, 0.984], ["S", 0.6484, 0.4762, 0.116], ["Mo", 0.983, 0.3086, 0.0487], ["S", 0.6491, 0.9754, 0.9828], ["S", 0.6499, 0.9758, 0.1151], ["O", 0.2877, 0.1039, 0.7717], ["O", 0.0784, 0.9092, 0.586], ["Ti", 0.9694, 0.7501, 0.7544], ["O", 0.2572, 0.1756, 0.3393], ["Y", 0.0043, 0.4687, 0.4324], ["Y", 0.8475, 0.7698, 0.6209], ["Y", 0.8291, 0.8311, 0.8498], ["O", 0.804, 0.3863, 0.4801], ["O", 0.3096, 0.1512, 0.4495], ["O", 0.054, 0.1192, 0.6625], ["O", 0.5834, 0.1114, 0.4569], ["O", 0.494, 0.8715, 0.3938], ["Ti", 0.3946, 0.2856, 0.7885], ["Y", 0.7835, 0.122, 0.498], ["O", 0.252, 0.1751, 0.5818], ["Ti", 0.6421, 0.7883, 0.5159], ["O", 0.0724, 0.5376, 0.5258], ["O", 0.9743, 0.989, 0.3796], ["O", 0.3828, 0.0453, 0.542], ["Y", 0.3713, 0.9043, 0.4646], ["O", 0.9403, 0.2109, 0.737], ["Ti", 0.4435, 0.9229, 0.3312], ["O", 0.2591, 0.754, 0.6502], ["O", 0.8936, 0.06, 0.8318], ["O", 0.8054, 0.6148, 0.883], ["O", 0.3078, 0.7418, 0.3086], ["O", 0.2374, 0.6578, 0.4286], ["Y", 0.4748, 0.8004, 0.6199], ["Ti", 0.6168, 0.2856, 0.4802], ["Ti", 0.2388, 0.6882, 0.7217], ["O", 0.7645, 0.9303, 0.4604], ["Y", 0.0182, 0.9674, 0.2944], ["O", 0.5557, 0.0316, 0.6502], ["O", 0.3345, 0.0513, 0.6602], ["O", 0.2309, 0.2989, 0.7799], ["O", 0.7718, 0.8114, 0.2953], ["Y", 0.9263, 0.8465, 0.4551], ["O", 0.4862, 0.3318, 0.8615], ["O", 0.7405, 0.685, 0.4095], ["Ti", 0.4988, 0.1317, 0.6019], ["O", 0.6384, 0.9319, 0.5528], ["O", 0.3217, 0.8341, 0.7659], ["O", 0.5077, 0.1263, 0.3189], ["Ti", 0.2096, 0.055, 0.5155], ["O", 0.9163, 0.0452, 0.2369], ["Ti", 0.3856, 0.1456, 0.374], ["O", 0.6086, 0.7299, 0.8274], ["O", 0.5342, 0.3018, 0.6302], ["Y", 0.0512, 0.0765, 0.7579], ["Y", 0.1278, 0.205, 0.4174], ["Y", 0.5893, 0.6102, 0.2658], ["O", 0.067, 0.7979, 0.2676], ["Y", 0.6732, 0.8341, 0.379], ["O", 0.9087, 0.6047, 0.6109], ["O", 0.6669, 0.0559, 0.7565], ["O", 0.6507, 0.5916, 0.6536], ["O", 0.3114, 0.9533, 0.3784], ["Ti", 0.3086, 0.5966, 0.3709], ["O", 0.4867, 0.6169, 0.3426], ["O", 0.8191, 0.3343, 0.6745], ["Y", 0.8893, 0.4067, 0.5806], ["O", 0.0339, 0.6153, 0.7294], ["O", 0.6658, 0.2225, 0.5586], ["Y", 0.0613, 0.5945, 0.2957], ["O", 0.7906, 0.7622, 0.5341], ["O", 0.5167, 0.6895, 0.4583], ["Ti", 0.9787, 0.4102, 0.7241], ["O", 0.5418, 0.3991, 0.5068], ["O", 0.8454, 0.8459, 0.7587], ["O", 0.8739, 0.3648, 0.7917], ["Y", 0.2998, 0.5734, 0.5057], ["Y", 0.783, 0.0915, 0.6633], ["O", 0.5653, 0.3207, 0.3994], ["Y", 0.7047, 0.3464, 0.3194], ["O", 0.2891, 0.3695, 0.6609], ["O", 0.622, 0.4455, 0.2739], ["Ti", 0.1091, 0.2913, 0.6118], ["O", 0.0487, 0.8865, 0.6977], ["O", 0.6258, 0.7752, 0.2031], ["O", 0.4775, 0.4698, 0.751], ["O", 0.4065, 0.6564, 0.7054], ["Y", 0.6274, 0.7043, 0.7302], ["O", 0.9078, 0.5125, 0.3598], ["O", 0.7861, 0.5843, 0.7636], ["Y", 0.4497, 0.046, 0.7358], ["Ti", 0.812, 0.1597, 0.8008], ["O", 0.7056, 0.2008, 0.8618], ["Ti", 0.7328, 0.9239, 0.2472], ["O", 0.058, 0.0658, 0.4925], ["O", 0.1692, 0.4956, 0.7523], ["O", 0.6245, 0.955, 0.2979], ["O", 0.0731, 0.4182, 0.6467], ["O", 0.9655, 0.2578, 0.4408], ["O", 0.5641, 0.2838, 0.7622], ["O", 0.7028, 0.8661, 0.6602], ["O", 0.2993, 0.446, 0.4234], ["O", 0.493, 0.6425, 0.5666], ["O", 0.0266, 0.8361, 0.8202], ["O", 0.9164, 0.2026, 0.5818], ["Ti", 0.3082, 0.4548, 0.7263], ["O", 0.3411, 0.7743, 0.5408], ["Y", 0.7197, 0.4123, 0.8318], ["O", 0.2231, 0.1084, 0.2349], ["Y", 0.1353, 0.7388, 0.5724], ["O", 0.8867, 0.4093, 0.2537], ["Y", 0.4514, 0.4255, 0.5892], ["Ti", 0.1706, 0.041, 0.6397], ["O", 0.1433, 0.4739, 0.342], ["O", 0.1419, 0.865, 0.4871], ["O", 0.2278, 0.3841, 0.5547], ["Y", 0.5345, 0.5039, 0.4235], ["Y", 0.6921, 0.4371, 0.6906], ["H", 0.2099, 0.168, 0.2086], ["H", 0.2731, 0.1668, 0.2685], ["H", 0.8729, 0.3692, 0.2164], ["H", 0.1502, 0.8513, 0.2448], ["H", 0.6307, 0.124, 0.8822], ["H", 0.4463, 0.349, 0.8948], ["H", 0.5213, 0.6768, 0.8471], ["H", 0.9045, 0.6494, 0.8887]]}, "definitions": "The barrier for holes is the channel's valence edge less the insulator's, and that for electrons is the insulator's conduction edge less the channel's. By our own rule, the glass's valence edge passes over one filled level for every 20 anions, which in oxides usually puts it 0.2 to 0.7 eV under the highest, and with nitrogen can put it further. Its conduction edge passes over up to as many empty levels that are spread over fewer than ten atoms.", "run_times": ["r²SCAN and HSE06 on the channel in our DFT code, 2 runs (3 to 12 atoms): 8 to 30 s each on 16 vCPUs (AMD EPYC, Intel Xeon).", "melt, quench and vibrations of the glass with PET-MAD, 6 runs (100 atoms): 2,021 to 2,573 s each on 4 vCPUs (AMD EPYC).", "r²SCAN relaxation of the glass in our DFT code, 6 runs (100 atoms): 117 to 569 s each on 16 vCPUs (AMD EPYC, Intel Xeon).", "levels of the glass in our DFT code, once with HSE06 and twice with dielectric-dependent PBE0, 6 runs (100 atoms): 233 to 410 s each on 16 vCPUs (AMD EPYC, Intel Xeon).", "melt and quench of the film with PET-MAD, 16 runs (120 atoms): 960 to 2,424 s each on 4 vCPUs (AMD EPYC, Intel Xeon).", "relaxation of the sheet on the film with PET-MAD and D3, 16 runs (156 atoms): 257 to 1,316 s each on 4 vCPUs (AMD EPYC, Intel Xeon).", "r²SCAN+rVV10 relaxation of the stack in our DFT code, 15 runs (156 atoms): 80 to 132 s each on 16 vCPUs (AMD EPYC, Intel Xeon).", "r²SCAN+rVV10 relaxation of the stack in our DFT code, with no result as it stopped with an error, 2 runs: 105 to 126 s each on 16 vCPUs (AMD EPYC)."]}